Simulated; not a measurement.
{"formula": "Ca4Al6O12(SO4)", "space_group": "I-4", "property": "piezoelectric response", "method": {"name": "r²SCAN, from the Berry phases and stresses of strained cells, the Born charges and the vibrations at Γ, at 0 K", "program": "dft", "known_error": "In our tests of r²SCAN on three crystals like wurtzite, d₃₃ was 2 to 20% from the measured one, and a soft crystal's coefficients, or those whose electrons' and atoms' parts largely cancel, can be much further off."}, "notes": ["The coefficients are the independent ones of one domain, in Voigt's notation, with x along a and y in the plane of a and b. e is for a held strain, and d for a free crystal. Both change sign in the inverted crystal.", "The remaining notes are on the crystal's structure and ground state.", "The gap in r²SCAN is typically 20 to 30% too narrow, by our tests."], "values": {"largest_longitudinal_e_C_per_m2": 0.39, "largest_longitudinal_d_pC_per_N": 4.5, "largest_shear_d_pC_per_N": 9.0, "size_of_hydrostatic_d_pC_per_N": 0.0, "largest_longitudinal_g_mV_m_per_N": 67.0, "largest_thickness_coupling_k2_percent": 1.7, "largest_shear_thickness_coupling_k2_percent": 4.1, "largest_clamped_film_e31f_C_per_m2": 0.39, "largest_harvesting_figure_GPa": 2.1, "e_C_per_m2": {"e14": 0.31, "e15": -0.01, "e31": -0.06, "e36": 0.38}, "d_pC_per_N": {"d14": 7.2, "d15": -0.3, "d31": -1.0, "d36": 8.8}, "elastic_constants_GPa": {"C11": 109, "C12": 57.8, "C13": 62.8, "C33": 109, "C44": 43.1, "C66": 43.4, "C16": -0.7}}, "structure": {"cell": {"a": 9.232, "c": 9.31}, "sites": [["Ca", "8g", 0.2032, 0.2689, 0.0317], ["Al", "2a", 0, 0, 0], ["Al", "2b", 0, 0, 0.5], ["Al", "8g", 0.0131, 0.2489, 0.7458], ["S", "2c", 0, 0.5, 0.25], ["O", "8g", 0.0156, 0.3697, 0.1585], ["O", "8g", 0.0283, 0.841, 0.9057], ["O", "8g", 0.0701, 0.1474, 0.5978], ["O", "8g", 0.1477, 0.663, 0.7008]], "relaxed_in": "r²SCAN", "starting_structure": "a calculated one from the Alexandria database"}, "ground_state": {"method": "r²SCAN", "program": "dft", "energy_above_hull_meV_per_atom": 18, "magnetic_order": "none"}, "notes_on_the_results": {"notes": ["The longitudinal e is largest in size along (x, y, z) = (0.55, 0.60, 0.58), at +0.39 C/m². Of that, −0.08 comes from the electrons with the atoms held, and +0.47 from the atoms' shifts.", "A plate's most nearly longitudinal thickness vibration has a coupling k² of up to 1.7%, with the plate's normal along (x, y, z) = (0.56, 0.61, 0.56). Along it, the static permittivity with the cell held is 7.3, and the stiffness against stretching is 135 GPa. A shear thickness vibration's k² is up to 4.1%, with the normal along (x, y, z) = (−0.04, 0.72, 0.70). Its motion is along (x, y, z) = (1.00, 0.04, 0.02), with an e of 0.35 C/m² in size and a stiffness at zero field of 43.3 GPa. The static permittivity along that normal is 7.4.", "In a film that its substrate holds in the plane, the transverse coefficient e₃₁,f, which is the charge on its faces for a stretch in the plane, is up to 0.39 C/m² in size, with the film's normal along c. With that normal, e₃₁,f is −0.39 C/m² for a stretch along (x, y, z) = (0.76, −0.65, 0.00), against +0.39 for one across that. Of the −0.39, +0.06 comes from the electrons with the atoms held, and −0.45 from the atoms' shifts, to which the vibration at 87 cm⁻¹ (60% O and 28% Ca, by kinetic energy) gives −0.29. The harvesting figure e₃₁,f²/ε is up to 2.1 GPa, with the normal along c, where the film's relative permittivity is 8.0.", "In size, the largest longitudinal d is 4.5 pC/N, along (x, y, z) = (0.54, 0.61, 0.58). The largest voltage coefficient g of a plate with electrodes on its faces, which is d over the free crystal's permittivity, both along its normal, is 67.0 mV m/N, along (x, y, z) = (0.55, 0.62, 0.56). The largest shear coefficient of any cut is 9.0 pC/N in size, with the field along c, and the shear in the plane normal to the field. The crystal isn't polar, so an equal pressure on all sides gives no polarisation.", "The remaining notes are on the crystal's structure and ground state.", "Another structure of this formula, one from the Materials Project in space group Aem2, lies 8 meV per atom below the crystal."]}, "run_times": {"this_property": ["r²SCAN DFPT Γ-point phonons, permittivity and Born charges with their ground state (27 atoms, 3×3×3 k-mesh, further k-points of its own for the field's response): 2.0 min on 16 vCPUs (Intel Xeon).", "r²SCAN single point with Berry-phase polarisation, 5 runs (27 atoms, 3×3×3 k-mesh): 19 to 29 s each on 4 vCPUs (AMD EPYC), summing to 2.0 min.", "Together these used 41 vCPU-minutes."]}}